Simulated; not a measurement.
{"formula": "BaBiSbO6", "space_group": "P-31c", "property": "point defect", "of": {"defect": "Si on Sb's site"}, "method": {"name": "r²SCAN supercell at one k-point, searched from several starting structures in PBEsol, relaxed in VASP, given its energies by single points in our DFT code, corrected for its size, and set against HSE06's band edges", "program": "VASP 6.6.1 for the supercells' structures, with our DFT code for their energies, our DFT code for the band edges and the permittivity, and pydefect 0.10.1 for the correction", "known_error": "Twenty-four acceptors' levels were 0.26 eV from measured ones on average, and mostly too deep, and localised holes were up to 0.8 eV too deep; formation energies were 0.5 eV off for Schottky and Frenkel pairs, nearly all in halides, and a like calculation of neutral oxygen vacancies was 0.8 eV off. All those tests but the oxygen vacancies' had VASP's energies for the supercells, and not our DFT code's. The cells weren't relaxed again in our DFT code, which would usually change the energies only slightly. A capture's relaxation and emission peak are more sensitive to that."}, "notes": ["Charges from +3 to −1 were calculated, in a supercell of 54 atoms whose images lie 9.5 Å apart. There, at one mean-value k-point, away from Γ, VASP relaxed 16 defect structures with PBEsol, and then, with r²SCAN, the best at each charge that the defect held. A relaxation stops, often at its first step in the second functional, once it is predicted to gain under 4 meV more in the first or 8 meV in the second, and that gain is counted. One that runs out of steps may have up to 50 meV left. The size correction (after Kumagai and Oba) uses a static permittivity of 8.1 to 11.6 by axis.", "Each charge's spin was chosen at a k-point that splits degenerate levels, and in PBEsol unless another came close there, so a higher one may be the true one. Only the nearest neighbours are listed, so longer bonds may be left out. In such a compound of Bi, HSE06's gap may be too wide as well as too narrow, and the levels' depths err with it. The edges' error also passes into the formation energies of charged states, and of those with a shallow or localised carrier.", "The remaining notes are on the crystal's structure and ground state.", "The gap in r²SCAN is typically 20 to 30% too narrow, by our tests."], "caution": "Some of these results are doubtful; see the notes after them.", "values": {"host_band_gap_eV": 3.36, "stable_charges": [1, 0, -1], "further_charges_may_be_stable": true, "transition_levels": [{"charges": "+1/0", "above_valence_band_eV": null, "below_conduction_band_eV": null}, {"charges": "0/-1", "above_valence_band_eV": 1.9, "below_conduction_band_eV": 1.46, "kind": "hole localised at the defect"}], "formation_energy_with_fermi_level_at_valence_band_top_eV": {"+1": null, "0": 2.3, "-1": 4.2}, "formation_energy_with_fermi_level_in_mid_gap_eV": null, "growth_for_these_energies": {"chemical_potentials_from_elements_at_0_K_eV": {"Si": -9.24, "Sb": -5.63}, "in_equilibrium_with": ["solid BaBi₂O₆ (structure by analogy)", "solid BaSb₂O₆ from the Materials Project", "solid Bi₄O₇ from the Materials Project", "solid Ba₂Bi₂O₇ (structure by analogy)", "solid BaSiO₃ from the Materials Project"]}, "unpaired_electrons": {"+1": 2, "0": 1, "-1": 0}, "capture_of_a_carrier": {"charge_before": 0, "captures": "electron", "zero_phonon_line_eV": 1.46, "relaxation_energy_eV": 1.06, "mean_phonon_energy_meV": 55, "huang_rhys_factor": 19.3, "classical_barrier_to_nonradiative_capture_eV": 0.04, "emission_peak_if_radiative_eV": null, "emission_width_at_300_K_eV": null}}, "structure": {"cell": {"a": 5.469, "c": 11.574}, "sites": [["Ba", "2b", 0, 0, 0], ["Bi", "2c", "1/3", "2/3", 0.25], ["Sb", "2d", "2/3", "1/3", 0.25], ["O", "12i", 0.0149, 0.39, 0.6507]], "relaxed_in": "r²SCAN", "starting_structure": "a calculated one from the Alexandria database"}, "ground_state": {"method": "r²SCAN", "program": "our DFT code", "energy_above_hull_meV_per_atom": 3, "magnetic_order": "none"}, "notes_on_the_results": {"notes": ["Aligned by the mean electrostatic potential, HSE06's valence-band top lies 0.77 eV below r²SCAN's, and its conduction-band bottom 0.26 eV above r²SCAN's, whose gap is 2.32 eV with the supercell's settings. These values leave out spin–orbit coupling, which widens the ground state's gap by 0.03 eV. Unless it is said below, a deep level stays put while those edges move, so its depth changes by that edge's shift.", "The formation energies and levels are from single points in our DFT code with r²SCAN, at the same k-point, on the structures that VASP relaxed: the perfect cell's and the defect's at charges of +3, +2, +1, 0 and −1, and also as the trapped hole distorts it. The elements' energies are our DFT code's too, as the chemical potentials are. The structures, the spins, the orbitals that decide which states count and the relaxation that follows a capture are VASP's. So are r²SCAN's own gap and band edges above, and the energy by which the perfect crystal traps a carrier, which therefore compares only roughly with the energies here.", "At the level (0/−1) the hole is localised on a pair of O that were 2.71 Å apart. Its energy is taken from the orbital that it empties, in the distorted cell with that orbital filled, since r²SCAN would spread it out, and moves with the valence-band top from r²SCAN to HSE06.", "At a charge of −1, it has 6 O at 1.82 Å, where Sb had 6 O at 2.00 Å. At a charge of +1, with two unpaired electrons and 89% of the atoms' spin on six O, it has 6 O at 1.78 Å, where Sb had 6 O at 2.00 Å. At a charge of +2, with one unpaired electron and 96% of the atoms' spin on six O, it has 6 O at 1.77 Å, where Sb had 6 O at 2.00 Å. At a charge of 0 the defect has the localised hole. It is shared by two O, which close from 2.71 to 2.39 Å and hold 46% and 42% of its orbital.", "By these energies the crystal can't form from O₂ at 1000 K and 1 bar (−1.10 eV for O), so, of the growths that its competing phases allow, the one that needs the least of that gas is taken, whether or not it is the best. These energies put the crystal 3 meV per atom above its competing phases of other formulas, which is within the functional's error, so it is taken as level with them, which narrows the chemical potentials' range or fixes them.", "At a charge of 0 the defect can capture an electron from the conduction-band bottom, which frees 1.46 eV. The atoms then move, by 3.5 amu^½ Å in mass-weighted distance, and give 1.06 eV to phonons, so the emission peaks at 0.40 eV. Of that relaxation, 0.36 eV is the correction for the cell's size, mostly for the ions' polarisation beyond it. The motion and its forces are only those within the cell. By the forces that set off that motion, the phonons' mean energy is 55 meV, and so the Huang–Rhys factor is 19. That makes the band 0.57 eV wide at half its height in the cold, and 0.64 eV at 300 K. The two states' parabolas cross 0.04 eV up, which is the classical barrier to capture without light. Any error in HSE06's gap passes into these energies. Stiff modes rule the phonons' mean energy, so the Huang–Rhys factor is a lower bound. By these energies so much of what the capture frees goes to phonons that it would hardly give light, so its peak and width are only for information. The electron is taken from its band's edge, though by this method it first traps itself in this crystal, by 0.37 eV, which would lower the zero-phonon line by as much. In our tests in GaN, this method's emission peaks were 0.15 to 0.9 eV too low.", "At a charge of +2, but for the move of the valence-band top to HSE06's, holes are bound hardly more deeply than in the perfect crystal, if at all, and may lie on the host. So that charge isn't counted. At a charge of +1 the second hole comes out 1.12 eV less deep than the first, but from plain r²SCAN, which tends to spread such carriers. So that charge may well lie lower, and its energy and levels aren't settled. That charge may be the lowest in mid-gap, so the energy there isn't settled. By this method a hole also traps itself in the perfect crystal, by 0.76 eV, so no more than the rest of its depth binds it to the defect. Whether a charge more positive than +1 is stable isn't known, since that turns on an energy that this method can't give.", "These numbers aren't settled, and are only for information. With the Fermi level at the valence-band top, the formation energy came out at 1.07 eV at a charge of +2 and 1.53 eV at +1. Counted from the valence-band top, the runs put the level (+2/+1) at 0.46 eV and the level (+1/0) at 0.78 eV. In mid-gap the formation energy came out at 2.30 eV."]}, "run_times": {"this_property": ["Our DFT code, r²SCAN single point (18 atoms, 48 k-points): 9 s on 4 vCPUs (AMD EPYC).", "Our DFT code, HSE06 single point with band energies (18 atoms, 48 k-points, bands at 1 k-point): 61 s on 16 vCPUs (AMD EPYC).", "Our DFT code, r²SCAN single point with band energies (18 atoms, 75 k-points, bands at 4 k-points): 12 s on 4 vCPUs (AMD EPYC).", "Our DFT code, r²SCAN DFPT Γ-point phonons, permittivity and Born charges with their ground state (18 atoms, 75 k-points, further k-points of its own for the field's response): 55 s on 16 vCPUs (AMD EPYC).", "pydefect, finite-size charge corrections, 26 runs: 2 to 3 s each on 4 vCPUs (AMD EPYC), summing to 59 s.", "Our DFT code, r²SCAN single point, 7 runs (54 atoms, 1 k-point): from 19 s (charged cell) to 39 s (spin-polarised, charged cell) on 4 vCPUs (Intel Xeon), summing to 3.2 min.", "Our DFT code, r²SCAN single point with band energies (18 atoms, 75 k-points, bands at 13 k-points): 16 s on 4 vCPUs (Intel Xeon).", "Its runs, timed or not, include those on the perfect crystal, and any on an element, but not those behind its hull of competing phases."]}}